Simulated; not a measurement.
{"formula": "LiUN2", "space_group": "I4_1/amd", "property": "magnetic ground state among collinear orders", "method": {"name": "r²SCAN", "program": "dft", "known_error": "On compounds of Ce, Yb and the actinides in our tests, it told rightly whether a magnet has a net moment or is an antiferromagnet in 29 of 41, and gave moments to 30 of 43 that have no magnetic order."}, "notes": ["The moments are spins alone, and a site's is that within a sphere whose radius is about 0.4 of its atom's shortest bond.", "The values with spin–orbit coupling rest on a further run, with no atom moved and the spins started along c. All the others leave it out.", "A partly filled 5f shell has several states in r²SCAN, and a calculation can end in one that is up to 0.1 eV per atom above the lowest, with another gap and another ranking of the magnetic orders. In our tests against measurement, r²SCAN bound U₂N₃ too strongly, by 0.12 to 0.15 eV per atom, though it had UN's formation energy right.", "The moments on uranium are the spins alone, without the orbital moment, which opposes the spin and is usually as large or larger. The real moments on uranium, and their order, may be quite different, or they may vanish.", "The fillings of the 5f orbitals in these states weren't compared, so some of the difference between them may not be a coupling of the spins.", "r²SCAN puts the filled 5f levels of uranium too high and the empty ones too low, so the real gap may be much wider than r²SCAN's.", "With spin–orbit coupling a gap in r²SCAN is usually too narrow, so it needn't be nearer the real one than the gap without."], "caution": "Some of these results are doubtful; see the notes after them.", "structure": {"origin_choice": 2, "cell": {"a": 4.39, "c": 11.083}, "sites": [["Li", "4a", 0, 0.75, 0.125], ["U", "4b", 0, 0.25, 0.375], ["N", "8e", 0, 0.25, 0.167]], "relaxed_in": "r²SCAN", "starting_structure": "a measured one from the Crystallography Open Database"}, "values": {"magnetic_order": "antiferromagnetic", "kind_of_order_is_decided_in_this_method": true, "net_moment_μB_per_formula_unit": 0.0, "site_moments_μB": {"U": [0.95, -0.95]}, "with_spin_orbit": {"sizes_of_spin_moments_μB": {"U": 0.86}}, "without_it_on_the_same_k_points": {"sizes_of_spin_moments_μB": {"U": 0.95}}, "list_of_orders": [{"order": "the ground state's order (spins opposed in all of the U–U pairs at 3.54 Å and none at 4.39 Å)", "energy_meV_per_magnetic_atom": -34}, {"order": "spins opposed in 3/4 of the U–U pairs at 3.54 Å and half at 4.39 Å", "energy_meV_per_magnetic_atom": -23}, {"order": "spins opposed in half of the U–U pairs at 3.54 Å and none at 4.39 Å", "energy_meV_per_magnetic_atom": -16.7}, {"order": "spins opposed in half of the U–U pairs at 3.54 Å and all at 4.39 Å", "energy_meV_per_magnetic_atom": -15.6}, {"order": "parallel spins", "energy_meV_per_magnetic_atom": 0}]}, "ground_state": {"method": "r²SCAN", "program": "dft", "energy_above_hull_meV_per_atom": 0}, "notes_on_the_results": {"notes": ["By their coarse meshes of k-points, the list's energies can be several meV off.", "Spins are opposed in all of the U–U pairs at 3.54 Å and in none at 4.39 Å. The spins form alternating (001) layers, 2.8 Å apart. The pairs that N bridges at over 140° are U–N–U at 4.39 Å (156°), all parallel.", "This is the lowest state found from seven collinear starts. The list's distances and energies, per U, are from rougher runs with fewer k-points, on the structure relaxed from parallel spins. With the two compared states relaxed and with the full k-points, this state lies 34 meV per U below parallel spins. The list leaves out further states, from −8.3 up."]}}